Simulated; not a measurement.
{"step": "CH3N* → CH3* + N*", "face": "θ-CuAl₂(001)", "about": "Part of a network of reactions for the thermal atomic layer deposition of CuAl2 on itself. The slab was cut from the crystal at rev-vdW-DF2's lattice (a = 6.044, c = 4.870 Å), and is 7.1 Å thick, with its lowest 55% of atoms held and Al outermost. In rev-vdW-DF2 it had the lowest surface energy of 29 endings of 9 low-index faces that aren't polar, each in its smallest cell, at chemical potentials midway between those of the film's equilibria with its two neighbouring solids. In rev-vdW-DF2's tests of this slab with Cl, CO and an adatom, a finer k-mesh than the energies' moved an energy of adsorption by up to 0.07 eV (5.8%), a wider cell (where the site was the same) by 0.02 eV (1.8%), and more held layers by 0.10 eV (8.0%), where the percentages are of those energies' mean size. The film is taken to be this form of the crystal, though it may grow in another, or be amorphous.", "method": "Plane-wave PAW DFT in our DFT code. rev-vdW-DF2 made the structures and vibrations, from starts that learned potentials proposed, and r²SCAN+rVV10, optB88-vdW and RPBE are single points on those structures. optB88-vdW is close kin to rev-vdW-DF2, so their agreement shows little, and RPBE has no dispersion, so it binds large fragments too weakly. A star marks what is adsorbed. Each fragment is alone in its cell on a clean face, where a film that grows is crowded and rough. Energies are electronic, with no zero-point energy unless they say so. The slab is Al64Cu24, with its lowest 48 atoms held, in a cell of 1.46 nm² by 22.5 Å, with a dipole correction. Its k-mesh is 3×3 for structures and 3×3 for energies, which are extrapolated from a Gaussian smearing of 0.2 eV. Each energy had a search for lower electronic states. rev-vdW-DF2's also tested for a magnet, and the other methods have spin only where it found one. Wavenumbers are with the slab held still, so by the reduced mass the stretch of a bond to one of its atoms is too low, by up to about half where that atom is much the lighter. Reactants and products are each at their lowest found, and apart, from runs that aren't among those timed here. Atoms count as bonded within 1.22 times the sum of their covalent radii plus 0.1 Å, and hollows of different stacking aren't told apart.", "search": "The learned potential PET-MAD began 18 scans and 40 guesses with the bonds half made, and refined the lowest, which it also tried at 24 other places. Another learned potential climbed from 32 copies of the lowest tops. DFT tried 2 of the lowest paths, and a lower one may exist. Moves between sites and conformers are taken to be faster than the step. One calculator jumped between all these structures, which is the likely cause of any warning on its trajectory's energy.", "known_errors": ["Against 15 barriers of small molecules on Ru, Rh, Ir and NiAl, derived from measurements (three are those of functionals that match molecular beams, one of them RPBE), the mean absolute error was 0.41 eV (46% of the mean size) in rev-vdW-DF2, 0.50 (55%) in r²SCAN+rVV10, 0.35 (39%) in optB88-vdW and 0.16 (18%) in RPBE. On average rev-vdW-DF2 put the 7 from the gas 0.56 eV (77%) too low, the 5 splittings on the surface 0.29 eV (31%) too low and the 3 recombinations 0.28 eV (22%) too high. In rev-vdW-DF2, 29 differences between them of over 0.2 eV (0.87 on average) were 58% off, and 86% had the right sign. So rev-vdW-DF2 missed our pass mark (0.2 eV and 25%, with differences under 50% off and 85% right in sign). RPBE met it. Trends between faces are barely tested. No measured case had a halogen, a precursor or a large ligand, or was on Mo or a silicide.", "A random 162 steps were searched again on PET-MAD alone, about three times as hard and from another seed. In rev-vdW-DF2 its top was over 0.1 eV lower (about 14% of a typical barrier) in 24, and that much higher in 11. Only 10 of the lower ones were converged saddles that lead to the products, and those were at most 0.5 eV lower.", "As a test of the program alone, VASP made r²SCAN+rVV10 single points on the same structures for 1099 steps of smaller fragments without spin. Its barriers differed from our DFT code's by a mean 0.004 eV (0.6% of their mean size), and by at most 0.03."], "outcome": "The top is a saddle that was converged on DFT's forces, with a negative curvature along its mode. DFT relaxations from its two sides gave the structures before and after it. Those could stop at 0.05 eV/Å, so either may be a shelf and no true minimum.", "top_above_the_reactants_eV": {"rev-vdW-DF2": 1.74, "r²SCAN+rVV10": 1.86, "optB88-vdW": 1.69, "RPBE": 1.76, "range": "0.17 eV, 10% of their mean size (0.17 eV without RPBE)"}, "reaction_energy_eV": {"rev-vdW-DF2": -0.11, "r²SCAN+rVV10": -0.06, "optB88-vdW": -0.23, "RPBE": -0.19, "range": "0.17 eV, 115% of their mean size (0.17 eV without RPBE)", "signs": "agree"}, "rates": {"about": "By transition-state theory, at kT/h over the highest in free energy of the top and the two sides, with no tunnelling, diffusion or count of equivalent paths. Where two fragments meet, a constant is per site, and is to be multiplied by both coverages. The adsorbate's atoms vibrate harmonically on a rigid slab, with imaginary modes and those under 50 cm⁻¹ raised to that, which understates the entropy of what is loosely bound.", "°C": [200, 300, 400], "forward": {"rev-vdW-DF2_zero_point_change_to_the_top_eV": -0.12, "rev-vdW-DF2_prefactor_over_the_top_at_300_°C_per_s": "1.7e+13", "log10_rate_constant_per_s": {"rev-vdW-DF2": [-4.1, -1.0, 1.2], "r²SCAN+rVV10": [-5.4, -2.1, 0.3], "optB88-vdW": [-3.6, -0.6, 1.6], "RPBE": [-4.3, -1.1, 1.1], "range": [1.8, 1.5, 1.3], "range_without_RPBE": [1.8, 1.5, 1.3]}}, "backward": {"rev-vdW-DF2_zero_point_change_to_the_top_eV": -0.03, "rev-vdW-DF2_prefactor_over_the_top_at_300_°C_per_s": "3.0e+12", "log10_rate_constant_per_s": {"rev-vdW-DF2": [-6.9, -3.5, -1.1], "r²SCAN+rVV10": [-7.7, -4.2, -1.7], "optB88-vdW": [-7.7, -4.2, -1.7], "RPBE": [-8.0, -4.4, -1.9], "range": [1.1, 0.9, 0.8], "range_without_RPBE": [0.8, 0.7, 0.6]}}}, "in_rev-vdW-DF2": {"apart": {"CH3N*": "N to 3 Al", "CH3*": "C to 1 Al", "N*": "N to 3 Al"}, "along_the_path": {"before": {"eV_against_the_top_on_the_structures_mesh": -1.74, "parting_C1–N5_Å": 1.48, "bonded": "N to 3 Al"}, "top": {"eV_against_the_top_on_the_structures_mesh": 0.0, "parting_C1–N5_Å": 2.12, "bonded": "C to 1 Al; N to 3 Al"}, "after": {"eV_against_the_top_on_the_structures_mesh": -1.66, "parting_C1–N5_Å": 3.17, "bonded": "C to 1 Al; N to 3 Al"}}, "at_the_top": {"bonds_to_the_slab_Å": {"C1–Al(s)": [2.3], "N5–Al(s)": [1.87, 1.89, 1.92]}, "own_bonds_Å": {"C1–H2": 1.09, "C1–H3": 1.09, "C1–H4": 1.11}, "bader_charge_e": -2.14, "bader_charges_e": {"C1": -0.27, "H2": 0.03, "H3": 0.05, "H4": 0.02, "N5": -1.96}, "work_function_eV": {"clean": 4.06, "with_it": 3.95}, "largest_move_of_a_slab_atom_Å": 0.51, "wavenumbers_cm-1": "523i 97 110 230 275 462 553 622 715 1040 1342 1390 2878 3058 3133", "structure_Å": "C1 0.00 0.00 2.38; H2 0.32 1.02 2.62; H3 -0.75 -0.40 3.07; H4 0.85 -0.70 2.28; N5 -1.56 0.34 0.98; Al(s) 0.02 -0.20 0.09; Al(s) -2.70 -1.04 0.27; Al(s) -2.10 1.94 0.20"}}, "run_times": ["a search for a fragment's poses with the learned potential PET-MAD (93 atoms): 204 s on 16 vCPUs (AMD EPYC).", "a search for a step's saddles with the learned potential PET-MAD (93 atoms): 890 s on 16 vCPUs (AMD EPYC).", "rev-vdW-DF2 search for a saddle and its ends in our DFT code, with the learned potential PET-MAD choosing the steps (93 atoms): 1,225 s on 16 vCPUs (AMD EPYC).", "rev-vdW-DF2 relaxation of a slab in our DFT code (88 atoms): 45 s on 16 vCPUs (AMD EPYC).", "rev-vdW-DF2 single point on a slab in our DFT code, with a search for lower electronic states, 3 runs (88 to 93 atoms): 23 to 285 s each on 16 vCPUs (AMD EPYC).", "r²SCAN+rVV10 single point on a slab in our DFT code, with a search for lower electronic states, 2 runs (88 to 93 atoms): 96 to 192 s each on 16 vCPUs (AMD EPYC).", "optB88-vdW single point on a slab in our DFT code, with a search for lower electronic states, 2 runs (88 to 93 atoms): 29 to 63 s each on 16 vCPUs (AMD EPYC).", "RPBE single point on a slab in our DFT code, with a search for lower electronic states, 2 runs (88 to 93 atoms): 28 to 48 s each on 16 vCPUs (AMD EPYC).", "searches for saddles and their ends with a learned potential, and not DFT (93 atoms): 37 s on one shared H100.", "rev-vdW-DF2 force constants of an adsorbate by finite differences in our DFT code (93 atoms): 797 s on 16 vCPUs (AMD EPYC)."]}